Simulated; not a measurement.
{"formula": "ZnGe2VO6", "space_group": "P2_1/c", "property": "magnetic ground state among collinear orders", "method": {"name": "r²SCAN+U (U = 1 eV on V)", "program": "dft", "known_error": "On oxides and halides with a U in our tests, it told rightly whether a magnet has a net moment or is an antiferromagnet in 158 of 184, missed measured ordered moments by 0.3 μB on average, and gave an order to 10 of 11 that really have none. Its competing phases and elements may have used any of our builds. Put on one zero, their energies agreed within 0.13 meV per atom in nine of ten, but about one magnetic run in fifty ended in another state."}, "notes": ["The moments are spins alone, and a site's is that within a sphere whose radius is about 0.4 of its atom's shortest bond.", "In our tests on oxides, the gap in r²SCAN with a U missed measured ones by 0.5 eV on average, and was about as often too wide as too narrow."], "caution": "Some of these results are doubtful; see the notes after them.", "values": {"magnetic_order": "antiferromagnetic", "kind_of_order_is_decided_in_this_method": true, "net_moment_μB_per_formula_unit": 0.0, "site_moments_μB": {"V": [2.23, -2.23]}, "list_of_orders": [{"order": "the ground state's order (spins opposed in all of the V–V pairs at 3.23 Å, all at 5.61 Å and all at 5.67 Å)", "energy_meV_per_magnetic_atom": -34}, {"order": "spins opposed in all of the V–V pairs at 3.23 Å, none at 5.61 Å and all at 5.67 Å", "energy_meV_per_magnetic_atom": -34}, {"order": "spins opposed in all of the V–V pairs at 3.23 Å, all at 5.61 Å and none at 5.67 Å", "energy_meV_per_magnetic_atom": -34}, {"order": "spins opposed in all of the V–V pairs at 3.23 Å, none at 5.61 Å and none at 5.67 Å", "energy_meV_per_magnetic_atom": -34}, {"order": "parallel spins", "energy_meV_per_magnetic_atom": 0}]}, "structure": {"cell": {"a": 9.745, "b": 9.194, "c": 5.402, "beta": 103.34}, "sites": [["Zn", "4e", 0.2425, 0.0048, 0.4563], ["Ge", "4e", 0.0599, 0.1625, 0.822], ["Ge", "4e", 0.4531, 0.1575, 0.2562], ["V", "4e", 0.247, 0.6605, 0.4653], ["O", "4e", 0.1122, 0.1834, 0.1611], ["O", "4e", 0.1249, 0.6614, 0.7506], ["O", "4e", 0.1415, 0.0122, 0.7308], ["O", "4e", 0.3635, 0.6606, 0.18], ["O", "4e", 0.371, 0.5097, 0.7126], ["O", "4e", 0.3829, 0.2147, 0.5165]], "relaxed_in": "r²SCAN+U (U = 1 eV on V)", "starting_structure": "a calculated one from the Materials Project"}, "ground_state": {"method": "r²SCAN+U", "program": "dft", "energy_above_hull_meV_per_atom": 76}, "notes_on_the_results": {"notes": ["By their coarse meshes of k-points, the list's energies can be several meV off.", "Another structure of this formula, one from the Materials Project in space group C2/c, lies 6 meV per atom below the crystal.", "Spins are opposed in all of the V–V pairs at 3.16 Å. The spins form alternating (1 0 −1) layers, 2.6 Å apart.", "This is the lowest state found from 14 collinear starts. The list's distances and energies, per V, are from rougher runs with fewer k-points, on the structure relaxed from parallel spins. With the two compared states relaxed and with the full k-points, this state lies 43 meV per V below parallel spins. The list leaves out further states, from −17.2 up.", "The electrons with a U may settle in several states, and this is the lowest that a search found in this cell."]}}